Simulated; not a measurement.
{"formula": "Ca4MgAl3", "space_group": "Pbcm", "property": "orbital make-up of the electronic states", "method": {"name": "r²SCAN, with Löwdin's projections of the states", "program": "our DFT code", "known_error": "In our tests on 61 crystals, our DFT code and VASP agreed within 0.05 eV on a centre and 1 point on a share nine times in ten, but another choice of orbitals often changes a share by 10 to 60% of itself, and typically moves a centre by 0.1 eV, or by 0.3 for an early metal's d and 0.7 for a metal's p."}, "notes": ["Our DFT code projects the states on free atoms' orbitals, made orthogonal by Löwdin's method, and our own script averages over energy, so counts and shares are approximate.", "A shell's centre is the mean energy of the middle 80% of its filled states, over all its element's atoms, and its marks are the means around their 10% and 90% points. Its count includes its share of the bonds, so a formally empty shell has one too.", "Energies are from the Fermi level, and states are counted down to −17 eV. A shell may have gaps between its marks, so its centre is a mean and needn't be a level. Weight in a distant band can pull a mark far out, and the centre too.", "Densities of states are of both spins, and are converged to about 5%, except beside narrow peaks and in dips. Those at the Fermi level are averaged over about 0.1 eV, so beside a steep edge they take in its tail.", "The rest of the states lies in shells that aren't named, such as most elements' outer s, or in no orbital, as between the atoms. Most metals' empty p shells aren't projected on, so their neighbours' counts and shares take in part of that weight.", "The empty d shell of Ca is projected on for the shares, and not for the counts.", "The d shell of Ca is wide enough to take in part of the neighbours' states, so its weight at the Fermi level can be too high."], "structure": {"cell": {"a": 6.165, "b": 24.194, "c": 5.866}, "sites": [["Ca", "4d", 0.0823, 0.1428, 0.25], ["Ca", "4d", 0.2419, 0.8761, 0.25], ["Ca", "4d", 0.316, 0.29, 0.25], ["Ca", "4d", 0.4957, 0.5461, 0.25], ["Mg", "4a", 0, 0, 0], ["Al", "4c", 0.8324, 0.25, 0], ["Al", "4d", 0.256, 0.4246, 0.25], ["Al", "4d", 0.4103, 0.6777, 0.25]], "relaxed_in": "r²SCAN", "starting_structure": "a calculated one from the Materials Project"}, "values": {"filled_shells": {"Al 3p": {"electrons_per_atom": 3.2, "centre_eV": -1.6, "lower_mark_eV": -4.2, "upper_mark_eV": -0.3}}, "states_at_the_fermi_level_per_eV_per_atom": 0.36, "mean_states_per_eV_per_atom_in_ranges_from_the_fermi_level": {"−1.5 to 0 eV": 0.63, "−0.3 to 0 eV": 0.57, "0 to 0.3 eV": 0.41, "0 to 1.5 eV": 0.56}, "shares_at_the_fermi_level_percent": {"Ca 3d": 47, "Al 3p": 31, "the rest": 22}, "states_at_the_fermi_level_per_eV_per_atom_of_its_element": {"Ca 3d": 0.34, "Al 3p": 0.3}}, "ground_state": {"method": "r²SCAN", "program": "our DFT code", "energy_above_hull_meV_per_atom": 2, "magnetic_order": "none"}, "notes_on_the_results": {"notes": ["Within 1.5 eV of the Fermi level the density of states, per eV and atom and averaged over about 0.1 eV, is highest (0.76) at −0.60 eV. It stays above half of that from −2.12 to −0.03 eV. Within 1.5 eV of the Fermi level it is lowest (0.36) at the Fermi level."]}, "run_times": {"this_property": ["Our DFT code, r²SCAN single point with density of states, 2 runs (32 atoms, 108 k-points, 363-point k-mesh for the density of states): 1.7 to 1.9 min each on 16 vCPUs (AMD EPYC).", "Of these, the runs added for the analysis of the shells (methods run: r²SCAN) used 28 vCPU-minutes.", "Of these, the runs added for the analysis of the Fermi level (methods run: r²SCAN) used 30 vCPU-minutes.", "A calculation may also rest on runs that weren't added for it."]}}